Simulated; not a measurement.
{"formula": "Sc5MgPd6", "space_group": "Immm", "property": "relaxed structure and formation energy", "method": {"name": "r²SCAN", "program": "dft", "known_error": "On alloys and other crystals with few anions or none in our tests, it missed measured formation enthalpies by 0.05 eV per atom and volumes by 1.5% on average. Its competing phases and elements may have used any of our builds. Put on one zero, their energies agreed within 0.13 meV per atom in nine of ten, but about one magnetic run in fifty ended in another state."}, "notes": ["A learned potential took the relaxation's first steps, and DFT finished it. No distortion of lower symmetry was looked for, except any that an order of spins or orbitals brings, so the crystal may be unstable against one.", "The hull is built from a list of measured and predicted phases of these elements, in the same method. Most of those were relaxed by a learned potential and then loosely by DFT, which in a few left the potential's cell as it was.", "In our tests the cohesive energies of 22 transition metals missed by 0.4 eV per atom on average, and a compound carries its elements' errors in proportion.", "The states at the Fermi level are averaged over about 0.1 eV.", "A label such as Sc1 counts that element's sites, in the structure's order.", "The formation energy is relative to hcp Sc (ferromagnetic in r²SCAN, unlike the real metal; the moments lower that metal by about 40 meV per Sc atom), hcp Mg and fcc Pd (ferromagnetic in r²SCAN, unlike the real metal; the moments lower that metal by about 10 meV per Pd atom).", "Our list of phases has no other structure of this formula, so none was compared."], "structure": {"cell": {"a": 4.645, "b": 6.525, "c": 13.913}, "sites": [["Sc", "2a", 0, 0, 0], ["Sc", "4i", 0, 0, 0.3382], ["Sc", "4j", 0.5, 0, 0.1675], ["Mg", "2d", 0.5, 0, 0.5], ["Pd", "4h", 0, 0.2588, 0.5], ["Pd", "8l", 0, 0.2463, 0.1695]], "relaxed_in": "r²SCAN", "before_relaxation": {"source": "a calculated one from the Alexandria database", "space_group": "Immm", "cell": {"a": 4.664, "b": 6.571, "c": 13.988}, "sites": [["Sc", "2a", 0, 0, 0], ["Sc", "4i", 0, 0, 0.3378], ["Sc", "4j", 0.5, 0, 0.1674], ["Mg", "2d", 0.5, 0, 0.5], ["Pd", "4h", 0, 0.2577, 0.5], ["Pd", "8l", 0, 0.2464, 0.1696]]}}, "values": {"formation_energy_eV_per_atom": -0.883, "energy_above_hull_meV_per_atom": 0, "cohesive_energy_eV_per_atom": 4.75, "band_gap_eV": 0.0, "states_at_fermi_level_per_eV_per_atom": 0.54, "unenhanced_sommerfeld_coefficient_mJ_per_K2_per_mol_of_atoms": 1.26, "density_g_per_cm3": 6.99, "volume_Å3_per_atom": 17.57, "magnetic_order": "none", "dimensions_of_bonding": 3, "is_polar": false, "nearest_neighbours_Å": {"Sc–Pd": 2.81, "Mg–Pd": 2.87}, "neighbours": {"Sc1": "8 Pd (4 at 2.81 and 4 at 2.85 Å), 2 Mg at 3.26 Å and 4 Sc at 3.29 Å", "Sc2": "8 Pd (2 at 2.81, 2 at 2.84 and 4 at 2.85 Å), 2 Mg at 3.23 Å and 4 Sc (2 at 3.26 and 2 at 3.32 Å)", "Sc3": "8 Pd (4 at 2.81 and 4 at 2.82 Å) and 6 Sc (2 at 3.26, 2 at 3.29 and 2 at 3.32 Å)", "Mg": "8 Pd (4 at 2.87 and 4 at 2.88 Å) and 6 Sc (4 at 3.23 and 2 at 3.26 Å)", "Pd1": "6 Sc at 2.81 Å, 2 Mg at 2.87 Å and 6 Pd (1 at 3.15, 4 at 3.31 and 1 at 3.38 Å)", "Pd2": "7 Sc at 2.81 to 2.85 Å, 1 Mg at 2.88 Å and 6 Pd (1 at 3.21, 2 at 3.23 and 3 at 3.31 Å)"}, "lowest_mixture_of_other_formulas": [{"formula": "Sc3MgPd4", "space_group": "R-3m", "share_of_atoms": 0.667, "formation_energy_eV_per_atom": -0.871, "structure_is_by_analogy": true}, {"formula": "ScPd", "space_group": "Pm-3m", "share_of_atoms": 0.333, "formation_energy_eV_per_atom": -0.908, "structure_is_from": "the Materials Project"}], "energy_above_that_mixture_meV_per_atom": 0}, "notes_on_the_results": {"notes": ["The relaxed crystal is itself among the listed phases, one from Alexandria.", "No lower state came from starting with parallel or opposed spins."]}, "run_times": {"relaxation_and_ground_state": ["The learned potential PET-MAD, first guess at the structure, which DFT may not use (12 atoms): 8 s on 4 vCPUs (AMD EPYC).", "r²SCAN single point, 10 runs (12 atoms): from 13 s (160 k-points, light settings) to 32 s (160 k-points, spin-polarised, light settings) on 4 vCPUs (AMD EPYC), summing to 3.7 min.", "r²SCAN single point (12 atoms, 432 k-points): 8 s on 16 vCPUs (AMD EPYC).", "r²SCAN relaxation, 2 runs (12 atoms): 13 s (200 k-points, 6 steps) and 21 s (432 k-points, 4 steps) on 16 vCPUs.", "r²SCAN single point with band energies (12 atoms, 192 k-points, bands at 175 k-points): 19 s on 16 vCPUs (AMD EPYC).", "Together these used 31 vCPU-minutes."]}}